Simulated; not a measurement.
{"formula": "Sc2MgAu2", "space_group": "P4/mbm", "property": "relaxed structure and formation energy", "method": {"name": "r²SCAN", "program": "our DFT code", "known_error": "On alloys and other crystals with few anions or none in our tests, it missed measured formation enthalpies by 0.05 eV per atom and volumes by 1.5% on average. Its competing phases and elements may have used any of our builds. Put on one zero, their energies agreed within 0.13 meV per atom in nine of ten, but about one magnetic run in fifty ended in another state."}, "notes": ["A learned potential took the relaxation's first steps, and DFT finished it. No distortion of lower symmetry was looked for, except any that an order of spins or orbitals brings, so the crystal may be unstable against one.", "The values with spin–orbit coupling rest on a further run, with no atom moved. All the others leave it out. In our tests on six compounds, our DFT code and VASP differed by 0.01 eV per atom on average in the coupling's effect on the formation energy.", "The hull is built from a list of measured and predicted phases of these elements, in the same method. Most of those were relaxed by a learned potential and then loosely by DFT, which in a few left the potential's cell as it was.", "In our tests the cohesive energies of 22 transition metals missed by 0.4 eV per atom on average, and a compound carries its elements' errors in proportion.", "The states at the Fermi level are averaged over about 0.1 eV.", "The formation energy is relative to hcp Sc (ferromagnetic in r²SCAN, unlike the real metal; the moments lower that metal by about 40 meV per Sc atom), hcp Mg and fcc Au.", "Our list of phases has no other structure of this formula, so none was compared."], "structure": {"cell": {"a": 7.676, "c": 3.457}, "sites": [["Sc", "4g", 0.1608, 0.6608, 0], ["Mg", "2b", 0, 0, 0.5], ["Au", "4h", 0.3632, 0.8632, 0.5]], "relaxed_in": "r²SCAN", "before_relaxation": {"source": "a calculated one from the Open Quantum Materials Database", "space_group": "P4/mbm", "cell": {"a": 7.695, "c": 3.456}, "sites": [["Sc", "4g", 0.1609, 0.6609, 0], ["Mg", "2b", 0, 0, 0.5], ["Au", "4h", 0.3633, 0.8633, 0.5]]}}, "values": {"formation_energy_eV_per_atom": -0.746, "energy_above_hull_meV_per_atom": 0, "cohesive_energy_eV_per_atom": 4.07, "band_gap_eV": 0.0, "states_at_fermi_level_per_eV_per_atom": 0.8, "unenhanced_sommerfeld_coefficient_mJ_per_K2_per_mol_of_atoms": 1.9, "density_g_per_cm3": 8.29, "volume_Å3_per_atom": 20.37, "magnetic_order": "none", "formation_energy_with_spin_orbit_eV_per_atom": -0.783, "band_gap_with_spin_orbit_eV": 0.0, "states_at_fermi_level_with_spin_orbit_per_eV_per_atom": 0.7, "dimensions_of_bonding": 3, "is_polar": false, "nearest_neighbours_Å": {"Sc–Au": 2.8, "Mg–Au": 2.98}, "neighbours": {"Sc": "6 Au (2 at 2.80 and 4 at 2.87 Å), 4 Mg at 3.36 Å and 3 Sc (2 at 3.46 and 1 at 3.49 Å)", "Mg": "4 Au at 2.98 Å, 8 Sc at 3.36 Å and 2 Mg at 3.46 Å", "Au": "6 Sc (2 at 2.80 and 4 at 2.87 Å), 1 Au at 2.97 Å and 2 Mg at 2.98 Å"}, "lowest_mixture_of_other_formulas": [{"formula": "ScMgAu", "space_group": "Pnma", "share_of_atoms": 0.6, "formation_energy_eV_per_atom": -0.667, "structure_is_from": "OQMD"}, {"formula": "ScAu", "space_group": "Cmcm", "share_of_atoms": 0.4, "formation_energy_eV_per_atom": -0.86, "structure_is_by_analogy": true}], "energy_above_that_mixture_meV_per_atom": -1}, "notes_on_the_results": {"notes": ["The ScAu in the mixture lies 5 meV per atom below a measured form, which is in space group Pm-3m (COD 1510291).", "The relaxed crystal is itself among the listed phases, one from OQMD.", "No lower state came from starting with parallel or opposed spins."]}, "run_times": {"relaxation_and_ground_state": ["The learned potential PET-MAD, first guess at the structure, which DFT may not use (10 atoms): 11 s on 4 vCPUs (Intel Xeon).", "Our DFT code, r²SCAN single point, 9 runs (10 atoms): from 6 s (160 k-points, light settings) to 22 s (63 k-points, spin-polarised) on 4 vCPUs (AMD EPYC), summing to 2.0 min.", "Our DFT code, r²SCAN single point, 3 runs (20 atoms, 96 k-points, spin-polarised, light settings): 8 to 19 s each on 16 vCPUs (AMD EPYC), summing to 39 s.", "Our DFT code, r²SCAN relaxation (10 atoms, 192 k-points, 5 steps): 10 s on 16 vCPUs (AMD EPYC).", "Our DFT code, r²SCAN single point with band energies (10 atoms, 275 k-points, bands at 125 k-points): 10 s on 16 vCPUs (AMD EPYC).", "Our DFT code, r²SCAN single point with density of states (10 atoms, 108 k-points, 864-point k-mesh for the density of states): 23 s on 4 vCPUs (AMD EPYC).", "Our DFT code, r²SCAN+SOC single point with density of states (10 atoms, 108 k-points, 864-point k-mesh for the density of states): 25 s on 16 vCPUs (AMD EPYC).", "Together these used 33 vCPU-minutes."]}}